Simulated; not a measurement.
{"formula": "LaMg2Pd4Al", "space_group": "R-3m", "property": "electric field gradients and quadrupole couplings", "method": {"name": "r²SCAN", "program": "our DFT code", "known_error": "In our tests on 74 crystals, 83 quadrupole couplings of various elements lay typically 10% from the measured ones, and within 25% four times in five, though small ones can be far off."}, "notes": ["The gradients are for atoms at rest. Vzz is the tensor's principal value of largest size. A coupling is the size of eQVzz/h, for the isotope's tabulated quadrupole moment Q (Stone, IAEA, INDC(NDS)-0833, 2021). A site's number counts its element's sites in the structure's order."], "caution": "Some of these results are doubtful; see the notes after them.", "values": {"sites": {"La": {"Vzz_1e21_V_per_m2": -10.0, "asymmetry": 0.0, "isotope": "139La", "quadrupole_coupling_size_MHz": 49.9, "highest_NQR_line_MHz": 10.7}, "Mg": {"Vzz_1e21_V_per_m2": 1.14, "asymmetry": 0.0, "isotope": "25Mg", "quadrupole_coupling_size_MHz": 5.47, "highest_NQR_line_MHz": 1.64}, "Pd1": {"Vzz_1e21_V_per_m2": 1.44, "asymmetry": 0.0, "isotope": "105Pd", "quadrupole_coupling_size_MHz": 22.9, "highest_NQR_line_MHz": 6.88}, "Pd2": {"Vzz_1e21_V_per_m2": 0.96, "asymmetry": 0.0, "isotope": "105Pd", "quadrupole_coupling_size_MHz": 15.4, "highest_NQR_line_MHz": 4.61}, "Al": {"Vzz_1e21_V_per_m2": -0.04, "asymmetry": 0.0, "Vzz_axis": "along c (towards a neighbouring Pd)", "isotope": "27Al", "quadrupole_coupling_size_MHz": 0.159, "highest_NQR_line_MHz": 0.048}}}, "structure": {"cell": {"a": 4.396, "c": 26.472}, "sites": [["La", "3a", 0, 0, 0], ["Mg", "6c", 0, 0, 0.2358], ["Pd", "6c", 0, 0, 0.1348], ["Pd", "6c", 0, 0, 0.4044], ["Al", "3b", 0, 0, 0.5]], "relaxed_in": "r²SCAN", "starting_structure": "a calculated one from the Alexandria database"}, "ground_state": {"method": "r²SCAN", "program": "our DFT code", "energy_above_hull_meV_per_atom": 61, "magnetic_order": "none"}, "notes_on_the_results": {"notes": ["At Al, a coarser mesh of k-points changes the gradient by 16%.", "By Löwdin's projections, Al's p orbital along the axis of Vzz holds 0.80 electrons, and the two across it 0.87 each on average. These counts move charge from anions to cations, so they compare only between sites with like neighbours, and to about 0.03 electron. In our tests an imbalance of under 0.2 electron followed the gradient poorly.", "The gradient at Pd1 and Pd2 is what is left of large parts that cancel. In our repeats of gradients over 0.3 × 10²¹ V/m² that passed our other checks, our DFT code's and VASP's sizes differed by over a quarter at 3 of 36 sites of Pd and 12 of 55 of Pt.", "At La, Mg, Pd1 and Pd2, a coarser mesh of k-points may change the gradient by up to a quarter, or by 0.04 × 10²¹ V/m² where it is small."]}, "run_times": {"this_property": ["Our DFT code, r²SCAN single point with electric field gradients (8 atoms, 3,200 k-points): 15 s on 16 vCPUs (Intel Xeon).", "Our DFT code, r²SCAN single point with electric field gradients (8 atoms, 1,350 k-points): 43 s on 4 vCPUs (Intel Xeon).", "Our DFT code, r²SCAN single point (8 atoms, 722 k-points): 27 s on 4 vCPUs (Intel Xeon).", "Together these used 8.7 vCPU-minutes."]}}